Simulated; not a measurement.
{"formula": "ScRu2Al", "space_group": "Imm2", "property": "optical response and colour of a metal", "method": {"name": "r²SCAN", "program": "dft", "known_error": "In our tests on 21 metals, its reflectance near 633 nm missed the measured one by 4 percentage points in the median, but by 19 to 28 in copper, TiN and AuAl₂, and in an earlier test by 38 in VN."}, "notes": ["The spectrum is that of independent particles, without local fields or spin–orbit coupling. The free electrons' damping isn't calculated, but taken as 0.1 eV. The transitions between bands are smeared by 0.1 eV, and their lifetimes, which would smooth peaks and dips, are left out.", "A reflectance is a flat surface's at normal incidence, and the colour is that of its mirror reflection in daylight. They and ε are means over polarisations. The film is free-standing and has that mean ε, and the sunlight is AM1.5G. The sphere is far smaller than the wavelength, and a value for a range is a mean over photon energy.", "The lowest plasmon is taken as the first energy at which ε₁ rises through zero with an ε₂ under 2, or under 5 if that zero is sharp. The strongest peak of energy loss can lie far higher. Over 8 eV ε₁ often grazes zero, so the plasmon can be many eV wide, and another zero could have counted. Its energy hasn't been tested against measurement."], "caution": "The crystal's structure or ground state is in some doubt; see the notes after the results.", "values": {"unscreened_plasma_energy_of_free_electrons_eV": 2.9, "least_unscreened_plasma_energy_over_polarisations_eV": 2.53, "polarisation_of_plasmon_and_onset": "along c", "lowest_plasmon_eV": 16.61, "interband_onset_eV": null, "reflectance_percent": {"450 nm": 54, "550 nm": 55, "633 nm": 53, "650 nm": 53}, "permittivity_at_633_nm": {"ε1": 6.3, "ε2": 23}, "interband_ε2": {"0.5 eV": 15, "0.75 eV": 27, "1 eV": 40, "1.25 eV": 42, "1.5 eV": 33, "2 eV": 23, "3 eV": 18, "5 eV": 14}, "colour_CIELAB": {"L*": 78, "a*": -1, "b*": 1, "C*": 1}, "sunlight_absorbed_by_an_opaque_piece_percent": 44, "daylight_through_a_10_nm_film_percent": 20, "width_of_hyperbolic_range_eV": 0.0, "absorption_of_a_small_sphere_in_water_um2_per_um3": {"400 to 700 nm": 11, "700 to 1350 nm": 3.5}, "mean_interband_ε2_from_800_to_2500_nm": 34}, "structure": {"cell": {"a": 3.078, "b": 4.232, "c": 9.213}, "sites": [["Sc", "2a", 0, 0, 0], ["Ru", "2a", 0, 0, 0.4901], ["Ru", "2b", 0, 0.5, 0.7544], ["Al", "2b", 0, 0.5, 0.2263]], "relaxed_in": "r²SCAN", "starting_structure": "a calculated one from the Alexandria database"}, "ground_state": {"method": "r²SCAN", "program": "dft", "energy_above_hull_meV_per_atom": 72, "magnetic_order": "none"}, "notes_on_the_results": {"notes": ["The free electrons' plasma energy is 2.90 eV (2.5 along a, 3.0 along b and 3.2 along c). The plasmon is given for light polarised along c, where the crystal conducts best. That polarisation's ε₁ first rises through zero at 0.45 eV, but with an ε₂ of 27 that is too damped to count as a plasmon. The lowest zero that is sharp, or has little loss, is the plasmon at 16.61 eV.", "Up to 8 eV, the mean ε₂ of the transitions between bands has a local peak of 43 at 1.2 eV. For light polarised along c, the ε₂ of the transitions between bands is already over 1 at 0.3 eV, the lowest energy that is looked at, so no onset is given. A clear window, in which it stays under 1 just above the plasmon, is looked for only where the plasmon lies under 5 eV.", "At 633 nm, by axis, ε is −1.6 + 29i along a, 15 + 19i along b and 5.9 + 21i along c. Depending on the polarisation, it reflects 61% along a, 48% along b and 50% along c, a contrast of 13 points.", "The absorption of a small sphere of it in water has no strong, clear peak between 0.5 and 5 eV, but rises to 38 μm² per μm³ by 5 eV. The sphere's plasmon needs ε₁ near −3.5 and a small ε₂.", "From 1.53 eV to 2.89 eV, ε₁ is negative for one polarisation and positive for another, and that is the widest of several such stretches. But to count as hyperbolic it has to be larger in size than ε₂ in both, and no such range is 0.05 eV wide. Within that stretch it comes nearest at 2.32 eV, where ε is −8.5 + 22i along a, 19 + 22i along b and 5.4 + 18i along c.", "The remaining notes are on the crystal's structure and ground state.", "Another structure of this formula, one from Alexandria in space group P4/mmm, lies 64 meV per atom below the crystal."]}, "run_times": {"this_property": ["r²SCAN single point with independent-particle optics (4 atoms, 960 k-points, 480-point k-mesh for the optics, 58 bands, k·p interpolation between the k-points): 71 s on 4 vCPUs (Intel Xeon)."]}}